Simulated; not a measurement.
{"formula": "RbLiUBr5", "space_group": "C2/c", "property": "magnetic ground state among collinear orders", "method": {"name": "r²SCAN+U (U = 1 eV on uranium)", "program": "dft", "known_error": "On oxides and halides of Ce and uranium we have tested it on only two measured magnets, which are too few to give its error."}, "notes": ["The moments are spins alone, and a site's is that within a sphere whose radius is about 0.4 of its atom's shortest bond.", "The values with spin–orbit coupling rest on a further run, with no atom moved and the spins started along c. All the others leave it out. A small change in an actinide's spin doesn't show that the coupling matters little.", "The moments on uranium are the spins alone, without the orbital moment, which opposes the spin and is usually as large or larger. The real moments on uranium, and their order, may be quite different, or they may vanish.", "In our tests on UO₂, CeO₂ and CeF₃, the gap in r²SCAN+U was about 1 to 3 eV too narrow (against the measured gaps in Chen and Kaltsoyannis, J. Phys. Chem. C 126, 11426, 2022; Lukens et al., Chemical Science, 2023; and Itoh et al., Journal of Luminescence, 2009).", "With spin–orbit coupling a gap in r²SCAN+U is usually too narrow, so it needn't be nearer the real one than the gap without."], "caution": "Some of these results are doubtful; see the notes after them.", "values": {"magnetic_order": "ferromagnetic", "kind_of_order_is_decided_in_this_method": false, "net_moment_μB_per_formula_unit": 3.0, "magnetisation_T": 0.12, "site_moments_μB": {"U": 2.79}, "with_spin_orbit": {"sizes_of_spin_moments_μB": {"U": 2.68}, "net_spin_moment_μB_per_formula_unit": 2.9}, "without_it_on_the_same_k_points": {"sizes_of_spin_moments_μB": {"U": 2.79}, "net_spin_moment_μB_per_formula_unit": 3.0}, "list_of_orders": [{"order": "spins opposed in none of the U–U pairs at 5.36 Å and half at 8.00 Å", "energy_meV_per_magnetic_atom": -0.5}, {"order": "spins opposed in none of the U–U pairs at 5.36 Å and all at 8.00 Å", "energy_meV_per_magnetic_atom": -0.5}, {"order": "parallel spins", "energy_meV_per_magnetic_atom": 0}, {"order": "spins opposed in half of the U–U pairs at 5.36 Å and none at 8.00 Å", "energy_meV_per_magnetic_atom": 0.4}, {"order": "spins opposed in all of the U–U pairs at 5.36 Å and all at 8.00 Å", "energy_meV_per_magnetic_atom": 1.5}]}, "structure": {"cell": {"a": 9.456, "b": 12.898, "c": 10.715, "beta": 112.47}, "sites": [["Rb", "4e", 0, 0.3568, 0.25], ["Li", "4e", 0, 0.69, 0.25], ["U", "4a", 0, 0, 0], ["Br", "4e", 0, 0.0914, 0.25], ["Br", "8f", 0.1178, 0.2016, 0.6181], ["Br", "8f", 0.1863, 0.4289, 0.9339]], "relaxed_in": "r²SCAN+U (U = 1 eV on uranium)", "starting_structure": "a calculated one from the Alexandria database"}, "ground_state": {"method": "r²SCAN+U", "program": "dft", "energy_above_hull_meV_per_atom": 41}, "notes_on_the_results": {"notes": ["By their coarse meshes of k-points, the list's energies can be several meV off.", "The magnetic order is undecided, since the lowest states are too close to rank with confidence. One of them has opposed spins and no net moment, and the values are for another.", "This is the lowest state found from eight collinear starts. The list's distances and energies, per U, are from rougher runs with fewer k-points, on the structure relaxed from parallel spins. With the full k-points, and relaxed only where that promised a gain, the best other state (spins opposed in none of the pairs at 5.36 Å and all at 8.00 Å) lies within 0.1 meV per U of it. In the rougher runs, an opposed order at +1.5 meV per U has a gap in r²SCAN+U that is 0.26 eV wider than parallel spins'. The list leaves out further states, from +0.5 up.", "The electrons with a U may settle in several states, and this is the lowest that a search found in this cell."]}}